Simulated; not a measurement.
{"formula": "Lu(CH3ON)2(HCO2)3", "space_group": "C2", "property": "refractive index and optical absorption", "method": {"name": "r²SCAN by independent particles, moved to HSE06's gap, without excitons, local fields, phonons or spin–orbit coupling", "program": "dft", "known_error": "In our tests on 54 crystals with direct gaps over 1.2 eV, it missed the refractive index measured below the gap by 3% on average, while Abbe numbers were about a quarter too high, and absorption near the edge was often only half the measured."}, "notes": ["r²SCAN puts lutetium's filled 4f level too high, so it may form the valence top here or mix into it, where a real crystal's doesn't.", "The onsets share the error of HSE06's gap. In our tests on 19 crystals other than halides to which it gave over 6 eV, HSE06 missed the measured gap, mostly an edge of absorption, by 0.65 eV on average, and was usually too narrow.", "Coordinates of k are in the reciprocal axes of the conventional cell.", "The remaining notes are on the crystal's structure and ground state.", "Another structure of this formula may hold other molecules, as an isomer does, and then isn't a form of the same compound.", "The gap in r²SCAN is typically 20 to 30% too narrow, by our tests."], "caution": "The crystal's structure or ground state is in some doubt; see the notes after the results.", "values": {"refractive_index_at_long_wavelengths": 1.62, "electronic_permittivity": 2.62, "refractive_index_at_589_nm": 1.64, "refractive_index_at_589_nm_by_polarisation": {"at 25° from a": 1.6, "at 44° from c": 1.65, "along b": 1.65}, "birefringence_at_long_wavelengths": 0.045, "birefringence_at_589_nm": 0.047, "abbe_number": 52, "onset_of_direct_absorption_at_1_per_μm_eV": 6.46, "onset_above_band_gap_eV": 0.09, "onset_of_direct_absorption_at_10_per_μm_eV": 6.78, "direct_absorption_at_589_nm_per_μm": 0, "efficiency_of_an_ideal_solar_cell_0.5_μm_thick_by_direct_absorption_percent": 0.0}, "structure": {"cell": {"a": 11.142, "b": 7.02, "c": 6.472, "beta": 108.87}, "sites": [["N", "4c", 0.151, 0, 0.9665], ["H", "2a", 0, 0.3938, 0], ["H", "4c", 0.0089, 0.0236, 0.6787], ["H", "4c", 0.1245, 0.8623, 0.9706], ["H", "4c", 0.1867, 0.8456, 0.3822], ["H", "4c", 0.2208, 0.0586, 0.094], ["Lu", "2b", 0, 0.4818, 0.5], ["C", "2a", 0, 0.5492, 0], ["C", "4c", 0.0873, 0.1008, 0.7954], ["C", "4c", 0.2378, 0.7782, 0.5399], ["O", "4c", 0.0037, 0.6335, 0.83], ["O", "4c", 0.111, 0.2695, 0.7627], ["O", "4c", 0.1478, 0.3156, 0.3708], ["O", "4c", 0.1743, 0.6672, 0.6187]], "relaxed_in": "r²SCAN", "starting_structure": "a measured one from the Crystallography Open Database"}, "ground_state": {"method": "r²SCAN", "program": "dft", "energy_above_hull_meV_per_atom": 119, "magnetic_order": "none"}, "notes_on_the_results": {"notes": ["Every transition is moved up by 1.31 eV, which makes the least direct gap 6.46 eV, as in HSE06. The band gap in HSE06 is 6.38 eV, and without phonons nothing is absorbed between the two.", "The transition across r²SCAN's least direct gap, at a point near k = (0.99, 0.36, −0.5), is weak: its Kane energy 2|p|²/m is 0.13 eV, as a mean over polarisations. The first transition at that point whose mean Kane energy is 1 eV or more lies 1.45 eV higher.", "Some polarisation reaches 1 per μm at 6.46 eV, and at 6.54 eV all of them do, a spread of 0.08 eV. The first polarisation lies perpendicular to the ab plane and the last at 13° from a, 80° apart.", "Up to 13 eV, the mean ε₂, smoothed by 0.1 eV, has peaks of 3.0 at 8.0 eV and 2.9 at 11.0 eV.", "The remaining notes are on the crystal's structure and ground state.", "Another structure of this formula, a measured one (COD 4512642) in space group C222_1, lies 7 meV per atom below the crystal."]}, "run_times": {"this_property": ["HSE06 single point with band energies (25 atoms, 3×3×3 k-mesh, bands at 7 k-points): 24 s on 16 vCPUs (AMD EPYC).", "r²SCAN single point with independent-particle optics (25 atoms, 75 k-points, 121 bands, k·p interpolation between the k-points): 74 s on 4 vCPUs (AMD EPYC).", "r²SCAN single point with independent-particle optics (25 atoms, 75 k-points, 1 k-point for the optics, 46 empty bands): 31 s on 4 vCPUs (AMD EPYC).", "Together these used 13 vCPU-minutes."]}}